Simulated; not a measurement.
{"formula": "C9H9ClO3", "space_group": "P2_1", "property": "band gap under pressure", "method": {"name": "r²SCAN+rVV10, from cells of slightly less and more volume with the shape and atoms relaxed, at 0 K", "program": "dft", "known_error": "In our tests of r²SCAN on nine mostly stiff crystals without moments, the gap's dE/d ln V was on average 1.0 eV from the measured one and its dE/dP 7 meV per GPa, though a soft crystal's error per GPa can be many times that."}, "notes": ["Its molecules, chains or layers are only weakly bound to one another, so the modulus, and any slope per GPa, is rough.", "The remaining notes are on the crystal's structure and ground state.", "In a crystal of molecules, the gap in r²SCAN+rVV10 was typically 35 to 45% narrower than by G₀W₀ in our tests."], "structure": {"cell": {"a": 6.169, "b": 6.873, "c": 10.479, "beta": 104.33}, "sites": [["C", "2a", 0.009, 0, 0.0097], ["C", "2a", 0.0218, 0.0444, 0.882], ["C", "2a", 0.0867, 0.4278, 0.4135], ["C", "2a", 0.179, 0.5878, 0.3418], ["C", "2a", 0.195, 0.0194, 0.114], ["C", "2a", 0.2249, 0.1007, 0.858], ["C", "2a", 0.3956, 0.0817, 0.09], ["C", "2a", 0.4128, 0.1204, 0.9631], ["C", "2a", 0.4216, 0.6256, 0.4129], ["H", "2a", 0.0682, 0.1526, 0.432], ["H", "2a", 0.0793, 0.7188, 0.3439], ["H", "2a", 0.1489, 0.452, 0.9739], ["H", "2a", 0.1836, 0.99, 0.2135], ["H", "2a", 0.242, 0.1325, 0.7598], ["H", "2a", 0.4369, 0.6557, 0.5168], ["H", "2a", 0.43, 0.667, 0.0551], ["H", "2a", 0.4826, 0.7514, 0.3683], ["H", "2a", 0.4763, 0.999, 0.5961], ["O", "2a", -0.0057, 0.461, 0.5026], ["O", "2a", 0.1242, 0.2525, 0.3771], ["O", "2a", 0.1766, 0.5335, 0.2112], ["Cl", "2a", 0.3705, 0.6066, 0.7781]], "relaxed_in": "r²SCAN+rVV10", "starting_structure": "a measured one from the Crystallography Open Database"}, "values": {"gap_slope_with_pressure_meV_per_GPa": -152, "gap_slope_with_log_volume_eV": 1.74, "least_direct_gap_slope_with_log_volume_eV": 1.5, "hydrostatic_bulk_modulus_GPa": 11.5}, "ground_state": {"method": "r²SCAN+rVV10", "program": "dft", "energy_above_hull_meV_per_atom": 217, "band_gap_eV": 3.39, "magnetic_order": "none"}, "notes_on_the_results": {"notes": ["With 2% less and more volume (steps of 0.02 in ln V), and the shape and atoms relaxed, the pressure changes by +0.24 and −0.22 GPa, which is a bulk modulus of 11.5 GPa. Each 1% of volume changes a by 0.55%, b by 0.36% and c by 0.12%, and the angles too.", "The r²SCAN+rVV10 gap changes by −34 meV when squeezed and by +36 meV when stretched, so dE/d ln V is 1.74 eV and dE/dP is −151.6 meV per GPa.", "The least direct gap changes by −29 meV when squeezed and by +31 meV when stretched, so its dE/d ln V is 1.50 eV and its dE/dP is −130.7 meV per GPa."]}, "run_times": {"this_property": ["r²SCAN+rVV10 relaxation in a fixed cell, 9 runs (44 atoms, 90 k-points): from 27 s (1 step) to 2.6 min (11 steps) on 16 vCPUs (Intel Xeon), summing to 15 min.", "r²SCAN+rVV10 single point with band energies, 3 runs (44 atoms, 24 k-points): from 16 s to 30 s (both of those: bands at 37 k-points) on 16 vCPUs (Intel Xeon), summing to 66 s.", "Together these used 4.4 vCPU-hours."]}}